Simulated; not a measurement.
{"formula": "KAc5S8", "space_group": "I-4", "property": "Bader charges", "method": {"name": "r²SCAN+rVV10, with Bader's analysis of the density", "program": "our DFT code", "known_error": "In our tests on over 100 crystals, our DFT code's and VASP's mean charges of an element differed by 0.01 e in the median, and by about 0.3 e at most, in perchlorates, where our DFT code's match a calculation with all the electrons."}, "notes": ["A Bader charge is not an oxidation state: in a salt it's usually smaller, and in an alloy it also counts how the atoms share the space.", "Our own script averages the atoms' charges, and gives any maximum of the density on a bond between two like atoms of a non-metal or metalloid to those atoms.", "The values leave out spin–orbit coupling.", "The remaining notes are on the crystal's structure and ground state.", "The gap in r²SCAN+rVV10 is typically 20 to 30% too narrow, by our tests."], "values": {"mean_charges_e": {"K": 0.79, "Ac": 2.05, "S": -1.38}, "mean_basin_volumes_Å3": {"K": 18.6, "Ac": 23.8, "S": 29.0}}, "structure": {"cell": {"a": 9.068, "c": 9.002}, "sites": [["K", "2a", 0, 0, 0], ["Ac", "2c", 0, 0.5, 0.25], ["Ac", "8g", 0.1317, 0.2517, 0.6294], ["S", "8g", 0.0757, 0.1798, 0.3097], ["S", "8g", 0.0773, 0.3329, 0.9507]], "relaxed_in": "r²SCAN+rVV10", "starting_structure": "a calculated one from the Alexandria database"}, "ground_state": {"method": "r²SCAN+rVV10", "program": "our DFT code", "energy_above_hull_meV_per_atom": 0, "magnetic_order": "none"}, "run_times": {"this_property": ["Our DFT code, r²SCAN+rVV10 single point with Bader charges (14 atoms, 96 k-points): 72 s on 4 vCPUs (Intel Xeon)."]}}